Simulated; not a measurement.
{"formula": "Cu2HfTe3", "space_group": "C2/m", "property": "surface energy and band edges", "of": {"face": "(2 0 -1)", "termination": "Te, with Te at 0.36 Å and Hf at 0.63 Å beneath it as cut"}, "method": {"name": "r²SCAN on a slab, with HSE06 for the band edges that are marked so", "program": "dft", "known_error": "In our tests on ten faces, ionisation energies were on average 0.4 eV off in HSE06 and 0.8 in r²SCAN, and up to 1.1 and 1.7 too low (MgO), and seven faces' affinities 0.3 and 0.4 eV off on average, and up to 0.9 and 1.2; the surface energy is untested."}, "notes": ["The cut breaks 4.2 Hf–Te (3.12 Å) bonds per nm², for the two new faces together.", "The slab is bare and stoichiometric. A learned potential (PET-OMat) chose its cut and starting positions, from which r²SCAN relaxed it, with its middle held. A reconstruction may have been missed.", "The remaining notes are on the crystal's structure and ground state.", "The ground state's two gaps alone don't show whether spin–orbit coupling has inverted the bands.", "r²SCAN puts Cu's and Ag's filled d levels too high, so such a compound's gap is typically 0.6 to 1.1 eV too narrow, and can close."], "caution": "Some of these results are doubtful; see the notes after them.", "structure": {"cell": {"a": 20.421, "b": 4.079, "c": 7.314, "beta": 98.89}, "sites": [["Cu", "4i", 0.0487, 0, 0.1492], ["Cu", "4i", 0.2859, 0, 0.5752], ["Hf", "4i", 0.3535, 0, 0.9469], ["Te", "4i", 0.0807, 0, 0.8226], ["Te", "4i", 0.2496, 0, 0.2176], ["Te", "4i", 0.4152, 0, 0.6389]], "relaxed_in": "r²SCAN", "starting_structure": "a measured one from the Crystallography Open Database", "slab": {"atoms": 36, "thickness_A": 19.1, "surface_cell": {"a": 4.08, "b": 11.78, "gamma": 80.0}}}, "values": {"surface_energy_J_per_m2": 0.18, "ionisation_energy_eV": 4.49, "electron_affinity_eV": 4.28, "ionisation_energy_hse06_eV": 4.77, "electron_affinity_hse06_eV": 4.22, "gap_at_face_eV": 0.21, "tensile_surface_stress_averaged_over_directions_N_per_m": 0.4, "outer_atoms_move_out_from_slab_middle_A": {"Te": 0.02}}, "ground_state": {"method": "r²SCAN", "program": "dft", "energy_above_hull_meV_per_atom": 0, "magnetic_order": "none"}, "notes_on_the_results": {"notes": ["The values leave out spin–orbit coupling, which takes the crystal's gap from 0.21 to 0.11 eV, and can move both band edges. If it inverts the bands, the real face may have states that cross the gap."]}, "run_times": {"this_property": ["The learned potential PET-OMat, first guess at the structure, which DFT may not use (12 atoms): 10 s on 4 vCPUs (Intel Xeon).", "The learned potential PET-OMat, screening and relaxations of candidate slabs, 3 runs (at most 128 atoms): from 27 s (1 face) to 5.1 min (15 faces) on 16 vCPUs, summing to 6.5 min.", "r²SCAN relaxation in a fixed cell, 6 runs (cell with vacuum): from 29 s (36 atoms, 12 k-points, 4 steps) to 1.9 min (60 atoms, 12 k-points, 5 steps) on 16 vCPUs (AMD EPYC), summing to 5.3 min.", "r²SCAN single point, 6 runs (cell with vacuum): from 16 s (24 atoms, 28 k-points) to 68 s (60 atoms, 14 k-points) on 16 vCPUs (AMD EPYC), summing to 3.6 min.", "r²SCAN single point, 6 runs: from 39 s (24 atoms, 12 k-points, cell with vacuum) to 49 s (36 atoms, 4 k-points, cell with vacuum) on 4 vCPUs (AMD EPYC), summing to 4.3 min.", "r²SCAN single point with band energies, 3 runs (cell with vacuum): from 57 s (36 atoms, 28 k-points, bands at 26 k-points) to 2.9 min (60 atoms, 14 k-points, bands at 24 k-points) on 16 vCPUs (AMD EPYC), summing to 5.5 min.", "r²SCAN single point with band energies, 2 runs (12 atoms, bands at 1 k-point): 16 s (64 k-points) and 20 s (80 k-points) on 4 vCPUs (AMD EPYC).", "HSE06 single point with band energies, 3 runs (12 atoms, 64 k-points): from 43 s (bands at 11 k-points) to 57 s (bands at 3 k-points) on 16 vCPUs (AMD EPYC), summing to 2.5 min.", "HSE06 single point (12 atoms, 64 k-points): 5.5 min on 16 vCPUs (AMD EPYC).", "HSE06 single point, 3 runs (cell with vacuum): from 81 s (24 atoms, 12 k-points) to 2.5 min (36 atoms, 4 k-points) on 16 vCPUs, summing to 5.8 min.", "Together these used 9.6 vCPU-hours.", "These runs were for 3 cuts of its faces together."]}}